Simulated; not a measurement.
{"material": "amorphous In₉₃Sn₇ oxide", "family": "amorphous oxide semiconductors", "design": {"base": "In", "second": "Sn", "second_percent": 7, "third": null, "third_percent": 0, "fourth": null, "fourth_percent": 0}, "nominal_atomic_percent": {"In": 36.69, "O": 60.55, "Sn": 2.76}, "method": "One cell of this glass, which learned potentials quenched from the melt and DFT then relaxed. One cell's values scatter about the glass's. Springs kept the hot anions from pairing. So fast a quench leaves more disorder than a real glass has, and the composition may really crystallise or unmix. VASP then calculated the cells in r²SCAN+rVV10 at one k-point, without spin. A cell counts as relaxed if no force is over 0.15 eV/Å. A learned potential proposes how the ions follow a strain or a field, and directions in which it slides are pinned. That can leave one cell's modulus a fifth too high. The moduli are Voigt's averages, an upper bound. Neighbours are counted within 1.32 times the cation's usual distance to its three nearest anions, and their means are over the cations. The mean bond length averages each kind of bond's median. The formation energy is from the elements' crystals and molecules, whose runs had their own cutoff and k-meshes, with no correction. The electrons' responses are plain r²SCAN's. ε∞ is from our DFT code, by perturbation theory on a 3×3×3 mesh, with the cells as VASP had relaxed them. The ions' part of κ is VASP's, with Born charges from a finite field at one k-point. The spectrum is VASP's, of independent electrons on a 3×3×3 mesh, with the empty bands raised by HSE06's shift. Tauc's line is fitted where α is 30,000 to 200,000 per cm, and no gap is given where it ends well below the cells' lowest transitions. The index is at 633 nm, from our DFT code's ε∞, with that spectrum's dispersion.", "check_against_measurements": {"summary": "Against measurements on dense films and bulk glasses of oxides and oxynitrides, this method's mean error, and its root-mean-square error in a change, were: density 1% low and 5% (45 cases); Young's modulus 18% low and 21% (29 cases); index 1% high and 3% (34 cases); dielectric constant κ 3% low and 37% (76 cases); Tauc gap 13% low and 23% (31 cases, and 1 with no value). Over amorphous materials of all sorts, they were 1% high and 2% for 50 bond lengths, and 1% high and 13% for 53 coordination numbers. No formation energy or thermal conductivity was compared. Those cases had ε∞ from VASP's finite field at one k-point, so the index and κ with our DFT code's ε∞ haven't been compared with measurements.", "properties": {"density": {"bar": "met", "least_change_taken_as_resolved": "12%"}, "Young's modulus": {"bar": "missed, with an error in a change of 21% (23% among films), against a bar of 11% and 64% for predicting no change", "least_change_taken_as_resolved": "26%"}, "refractive index": {"bar": "missed, with an error in a change of 4.1% among films, against a bar of 3.5% and 19% for predicting no change", "least_change_taken_as_resolved": "7%"}, "dielectric constant κ": {"bar": "missed, with an error in a change of 37% (45% among films), against a bar of 15% and 90% for predicting no change", "least_change_taken_as_resolved": "57%"}, "mean bond length": {"bar": "missed, with an error in a change of 2.7% among films, against a bar of 2% and 22% for predicting no change", "least_change_taken_as_resolved": "4%"}, "mean coordination number": {"bar": "missed, with an error in a change of 13% (15% among films), against a bar of 10% and 69% for predicting no change", "least_change_taken_as_resolved": "17%"}}}, "atoms_in_the_cell": {"In": 36, "O": 60, "Sn": 3}, "density_g_per_cm3": 6.958, "youngs_modulus_gpa": 124.174, "mean_coordination": 5.641, "mean_bond_length_angstrom": 2.159, "formation_energy_ev_per_atom": -1.792, "static_dielectric_constant": 15.21, "refractive_index": 2.23, "bulk_modulus_gpa": 135.056, "shear_modulus_gpa": 46.101, "electronic_dielectric_constant": 4.595, "hse06_gap_between_levels_at_gamma_ev": 2.087, "failures": [], "structure_from_the_learned_potential": {"cubic_cell_side_angstrom": 10.93, "positions_angstrom": {"In": [[8.273, 5.545, 0.189], [1.475, 5.898, 2.596], [9.623, 2.707, 8.201], [7.268, 0.456, 9.205], [9.495, 7.824, 4.529], [10.22, 2.802, 0.883], [0.894, 5.01, 5.947], [0.601, 0.335, 9.712], [9.344, 1.022, 4.325], [2.9, 9.352, 1.198], [6.438, 2.498, 3.927], [6.132, 4.181, 8.568], [9.481, 10.429, 7.024], [4.208, 0.956, 10.772], [7.649, 10.622, 1.461], [7.133, 2.664, 0.555], [6.149, 7.789, 10.047], [3.158, 6.652, 10.461], [0.991, 8.005, 7.374], [9.204, 8.432, 9.62], [0.185, 5.62, 10.24], [5.435, 5.201, 1.683], [4.689, 10.623, 3.62], [2.459, 3.601, 0.675], [2.692, 3.487, 8.254], [6.952, 7.927, 2.77], [3.452, 3.507, 4.526], [9.038, 6.189, 7.521], [1.548, 1.228, 2.567], [3.643, 9.788, 8.55], [4.912, 1.082, 6.771], [1.318, 9.411, 4.269], [1.281, 1.151, 6.485], [3.789, 7.328, 4.45], [4.054, 6.733, 7.537], [6.607, 5.738, 5.131]], "O": [[10.09, 1.418, 6.258], [0.278, 7.656, 3.257], [10.438, 2.265, 3.022], [5.493, 6.527, 3.363], [1.629, 7.539, 0.932], [8.387, 5.965, 3.939], [9.849, 6.945, 0.483], [7.931, 6.706, 9.39], [7.32, 10.887, 7.036], [7.517, 9.493, 10.34], [7.449, 8.2, 4.883], [2.678, 7.918, 8.651], [10.648, 7.056, 8.782], [10.212, 4.441, 7.23], [0.512, 10.026, 7.748], [9.675, 4.068, 10.09], [7.516, 2.576, 8.837], [2.683, 5.584, 4.284], [5.428, 8.563, 8.162], [8.282, 3.052, 4.742], [4.311, 8.344, 10.917], [10.561, 9.6, 10.672], [2.042, 3.117, 6.038], [3.695, 2.827, 10.166], [4.911, 5.976, 9.252], [5.153, 0.367, 8.82], [6.74, 6.792, 1.002], [7.512, 0.732, 3.395], [2.451, 5.473, 7.238], [4.668, 1.576, 4.656], [5.954, 9.639, 2.283], [5.408, 4.125, 4.769], [2.596, 10.537, 10.247], [4.661, 3.131, 7.485], [0.972, 10.06, 2.172], [3.302, 8.957, 3.285], [0.598, 4.608, 1.196], [8.495, 8.504, 7.449], [1.698, 0.495, 4.522], [1.046, 1.76, 0.495], [0.173, 4.899, 4.019], [2.257, 8.223, 5.723], [6.224, 0.841, 0.249], [7.211, 5.296, 7.07], [2.067, 4.927, 9.827], [5.116, 10.053, 5.631], [0.933, 2.131, 8.468], [6.5, 4.429, 10.69], [5.235, 7.178, 5.95], [3.014, 0.355, 7.252], [3.428, 5.463, 1.302], [10.547, 6.913, 6.097], [8.743, 1.346, 0.648], [5.795, 3.208, 2.087], [3.554, 0.381, 1.846], [9.456, 0.639, 8.898], [2.577, 3.037, 2.705], [10.095, 9.873, 4.942], [8.844, 8.956, 2.289], [8.618, 4.076, 1.728]], "Sn": [[6.579, 9.02, 6.531], [10.708, 8.548, 1.452], [9.371, 4.187, 3.582]]}}, "structure_relaxed_by_dft": {"cubic_cell_side_angstrom": 10.915, "positions_angstrom": {"In": [[8.248, 5.536, 0.179], [1.473, 5.881, 2.591], [9.616, 2.697, 8.163], [7.267, 0.484, 9.199], [9.486, 7.816, 4.51], [10.202, 2.797, 0.866], [0.9, 5.012, 5.929], [0.603, 0.33, 9.7], [9.335, 1.02, 4.321], [2.89, 9.344, 1.189], [6.427, 2.499, 3.969], [6.129, 4.165, 8.561], [9.468, 10.412, 7.014], [4.205, 0.954, 10.747], [7.635, 10.6, 1.455], [7.112, 2.658, 0.649], [6.143, 7.788, 10.037], [3.151, 6.646, 10.446], [0.995, 7.989, 7.37], [9.191, 8.434, 9.599], [0.183, 5.615, 10.223], [5.407, 5.204, 1.683], [4.661, 10.617, 3.617], [2.448, 3.594, 0.664], [2.69, 3.485, 8.241], [6.937, 7.911, 2.767], [3.446, 3.499, 4.518], [9.03, 6.179, 7.511], [1.544, 1.225, 2.557], [3.632, 9.773, 8.527], [4.931, 1.081, 6.768], [1.32, 9.396, 4.265], [1.288, 1.148, 6.475], [3.789, 7.321, 4.447], [4.059, 6.72, 7.53], [6.602, 5.731, 5.126]], "O": [[10.082, 1.418, 6.25], [0.285, 7.641, 3.254], [10.422, 2.258, 3.011], [5.475, 6.515, 3.362], [1.618, 7.525, 0.912], [8.378, 5.951, 3.927], [9.826, 6.935, 0.486], [7.915, 6.702, 9.371], [7.31, 10.88, 7.003], [7.505, 9.492, 10.334], [7.445, 8.192, 4.876], [2.675, 7.902, 8.646], [10.637, 7.048, 8.771], [10.205, 4.44, 7.21], [0.522, 10.014, 7.733], [9.653, 4.064, 10.06], [7.518, 2.571, 8.731], [2.677, 5.576, 4.278], [5.423, 8.553, 8.154], [8.279, 3.053, 4.763], [4.311, 8.334, 10.913], [10.557, 9.582, 10.654], [2.03, 3.116, 6.024], [3.688, 2.822, 10.143], [4.906, 5.958, 9.251], [5.154, 0.358, 8.816], [6.727, 6.784, 0.999], [7.509, 0.761, 3.371], [2.456, 5.464, 7.226], [4.655, 1.572, 4.66], [5.946, 9.63, 2.296], [5.396, 4.123, 4.802], [2.59, 10.515, 10.23], [4.655, 3.111, 7.489], [0.962, 10.054, 2.164], [3.287, 8.942, 3.278], [0.583, 4.597, 1.189], [8.484, 8.491, 7.438], [1.711, 0.495, 4.512], [1.05, 1.757, 0.484], [0.173, 4.888, 4.006], [2.269, 8.215, 5.727], [6.215, 0.849, 0.256], [7.198, 5.299, 7.067], [2.062, 4.92, 9.81], [5.109, 10.034, 5.615], [0.933, 2.125, 8.458], [6.486, 4.392, 10.684], [5.24, 7.173, 5.943], [3.027, 0.355, 7.226], [3.405, 5.457, 1.303], [10.537, 6.907, 6.082], [8.731, 1.337, 0.647], [5.764, 3.222, 2.14], [3.548, 0.389, 1.842], [9.444, 0.621, 8.888], [2.569, 3.036, 2.697], [10.085, 9.865, 4.931], [8.836, 8.94, 2.294], [8.591, 4.069, 1.727]], "Sn": [[6.566, 9.001, 6.52], [10.696, 8.531, 1.446], [9.359, 4.173, 3.574]]}}, "run_times": ["r²SCAN response to a field in our DFT code, 4 runs (99 to 101 atoms): 30 to 35 s each on one H100."]}